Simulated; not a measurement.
{"formula": "K3HSe2O8", "space_group": "C2/c", "property": "surface energy and band edges", "of": {"face": "(1 0 0)", "termination": "K, with 2 O at 0.54 Å beneath it as cut"}, "method": {"name": "r²SCAN on a slab, with HSE06 for the band edges that are marked so", "program": "dft", "known_error": "In our tests on ten faces, ionisation energies were on average 0.4 eV off in HSE06 and 0.8 in r²SCAN, and up to 1.1 and 1.7 too low (MgO), and seven faces' affinities 0.3 and 0.4 eV off on average, and up to 0.9 and 1.2; the surface energy is untested."}, "notes": ["The band edges are the crystal's own, and leave out the face's states in the gap.", "The cut breaks 20.1 K–O (2.76 to 3.27 Å) bonds per nm², for the two new faces together.", "The slab is bare and stoichiometric. A learned potential (PET-OMat) chose its cut and starting positions, from which r²SCAN relaxed it, with its middle held. A reconstruction may have been missed.", "The remaining notes are on the crystal's structure and ground state.", "The gap in r²SCAN is typically 20 to 30% too narrow, by our tests."], "caution": "Some of these results are doubtful; see the notes after them.", "structure": {"cell": {"a": 14.928, "b": 5.904, "c": 10.088, "beta": 103.78}, "sites": [["K", "4e", 0, 0.2391, 0.25], ["K", "8f", 0.1947, 0.2662, 0.6518], ["H", "4a", 0, 0, 0], ["Se", "8f", 0.1166, 0.2293, 0.9612], ["O", "8f", 0.0015, 0.1739, 0.9364], ["O", "8f", 0.1287, 0.4624, 0.8808], ["O", "8f", 0.155, 0.2506, 0.1267], ["O", "8f", 0.1592, 0.0082, 0.9001]], "relaxed_in": "r²SCAN", "starting_structure": "a measured one from the Crystallography Open Database", "slab": {"atoms": 84, "thickness_A": 21.7, "surface_cell": {"a": 5.9, "b": 10.09, "gamma": 90.0}}}, "values": {"surface_energy_J_per_m2": 0.2, "ionisation_energy_eV": 5.97, "electron_affinity_eV": 1.32, "ionisation_energy_hse06_eV": 6.83, "electron_affinity_hse06_eV": 0.91, "gap_at_face_eV": 4.49, "empty_surface_states_below_conduction_bottom_eV": 0.16, "tensile_surface_stress_averaged_over_directions_N_per_m": -0.1, "outer_atoms_move_out_from_slab_middle_A": {"K": -0.24}}, "ground_state": {"method": "r²SCAN", "program": "dft", "energy_above_hull_meV_per_atom": 0, "magnetic_order": "none"}, "notes_on_the_results": {"notes": ["The lowest of the face's empty states lies only 1.48 eV under the vacuum level, and so may reach well outside the face."]}, "run_times": {"this_property": ["The learned potential PET-OMat, first guess at the structure, which DFT may not use (28 atoms): 13 s on 4 vCPUs (AMD EPYC).", "The learned potential PET-OMat, screening and relaxations of candidate slabs, 4 runs: from 4.3 min (at most 200 atoms, 1 face) to 18 min (at most 128 atoms, 14 faces) on 16 vCPUs, summing to 36 min.", "r²SCAN relaxation in a fixed cell, 8 runs (cell with vacuum): from 27 s (56 atoms, 6 k-points, 6 steps) to 3.1 min (168 atoms, 6 k-points, 10 steps) on 16 vCPUs (AMD EPYC), summing to 14 min.", "r²SCAN single point, 16 runs: from 11 s (56 atoms, 24 k-points) to 2.1 min (168 atoms, 6 k-points, cell with vacuum) on 16 vCPUs, summing to 14 min.", "r²SCAN single point (28 atoms, 32 k-points): 22 s on 4 vCPUs (Intel Xeon).", "r²SCAN single point with band energies, 4 runs (cell with vacuum): from 61 s (84 atoms, 8 k-points, bands at 18 k-points) to 5.0 min (168 atoms, 6 k-points, bands at 17 k-points) on 16 vCPUs, summing to 13 min.", "r²SCAN single point with band energies, 2 runs (28 atoms, bands at 1 k-point): 6 s (15 k-points) and 25 s (24 k-points) on 4 vCPUs.", "HSE06 single point, 5 runs: from 11 s (28 atoms, 15 k-points) to 5.7 min (112 atoms, 4 k-points, cell with vacuum) on 16 vCPUs (AMD EPYC), summing to 14 min.", "Together these used 24 vCPU-hours.", "These runs were for 4 cuts of its faces together."]}}